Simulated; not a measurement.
{"formula": "Cr2AlC", "space_group": "R3m", "property": "phonon-limited electrical resistivity", "method": {"name": "An attempt at harmonic phonons and their coupling to each spin's electrons by linear response in PBEsol, without spin–orbit coupling", "program": "dft", "known_error": "It leaves out magnons and disorder of the spins, and in our tests it gave 0.24 to 0.79 times the measured resistivities of seven magnets that are ordered at 300 K, and Fe's current a polarisation of 21%, against 77% measured in a film (arXiv:2412.20531)."}, "notes": ["It's in PBEsol since we don't run r²SCAN's linear response on magnets.", "The remaining notes are on the crystal's structure and ground state.", "r²SCAN puts the magnetic metals Cr, Fe and Co too low in energy beside many of their compounds, so one that has been made can seem unstable, most of all where that element is among its competing phases.", "r²SCAN can give a metal moments that are too large, or that the real one lacks, and can choose the wrong order."], "caution": "The crystal's structure or ground state is in some doubt; see the notes after the results.", "values": {"resistivity_300K_microohm_cm": null}, "structure": {"cell": {"a": 2.847, "c": 19.235}, "sites": [["Cr", "3a", 0, 0, 0], ["Cr", "3a", 0, 0, 0.2192], ["Al", "3a", 0, 0, 0.4424], ["C", "3a", 0, 0, 0.6099]], "relaxed_in": "r²SCAN", "starting_structure": "a calculated one from the Alexandria database"}, "ground_state": {"method": "r²SCAN", "program": "dft", "energy_above_hull_meV_per_atom": 18, "magnetic_order": "antiferromagnetic"}, "notes_on_the_results": {"notes": ["No value is given. PBEsol loses its moments, so the response would be of another state than the ground state's. Either state may be the real one.", "The remaining notes are on the crystal's structure and ground state.", "The crystal lies 18 meV per atom above another structure of this formula, one from the Materials Project in space group P6_3/mmc.", "In its magnetic order, a distortion strains the crystal by up to 0.8% and shifts atoms by up to 0.03 Å, which is averaged out in the structure that is given."]}, "run_times": {"this_property": ["PBEsol single point, 2 runs (8 atoms): 9 s (96 k-points, spin-polarised) and 20 s (1,050 k-points) on 4 vCPUs (AMD EPYC).", "PBEsol single point (8 atoms, 1,050 k-points, spin-polarised): 16 s on 16 vCPUs (AMD EPYC).", "PBEsol relaxation (8 atoms, 440 k-points, spin-polarised, 8 steps): 22 s on 16 vCPUs (AMD EPYC).", "Together these used 12 vCPU-minutes."]}}